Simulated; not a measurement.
{"formula": "Ba6Ni5O15", "space_group": "R32", "property": "shifts of the vibrations at Γ with pressure", "method": {"name": "harmonic modes at Γ, from force constants by displacements in r²SCAN+U, in cells with 2% less and more volume, with the shape and atoms relaxed, in the same magnetic order", "program": "The DFT code, with our own scripts for the modes and their slopes", "known_error": "We haven't tested a magnet's slopes against measurement, but in 14 insulators without moments, half of 62 measured slopes, all under 10 cm⁻¹ per GPa, were met within 0.4."}, "notes": ["A Grüneisen parameter is −d ln ν/d ln V, and a slope is that times the frequency over the bulk modulus, both at zero pressure and 0 K.", "In our tests, two codes' Grüneisen parameters differed by up to 0.15 for lines above 170 cm⁻¹, and mostly by up to 0.4 for those from 90 to 150, and none under 90 was compared. For a line near 90 cm⁻¹ that pressure softens fast, they were −5.9 and −4.4.", "Polar modes are taken at their transverse frequencies.", "The remaining notes are on the crystal's structure and ground state.", "In our tests on oxides of divalent Mn or Ni, the gap in r²SCAN with a U was mostly too narrow, by up to 1.8 eV.", "r²SCAN+U can choose the wrong magnetic order, or give one to a crystal that really has none."], "caution": "The crystal's structure or ground state is in some doubt; see the notes after the results.", "values": {"highest_mode_slope_cm-1_per_GPa": 4.7, "highest_mode_gruneisen_parameter": 0.78, "least_gruneisen_parameter_of_modes_from_50_cm-1": 0.49, "modes": [{"frequency_cm-1": 71, "symmetry": "E", "allowed_in": "Raman and infrared", "gruneisen_parameter": 3.4, "slope_cm-1_per_GPa": 2.2, "kinetic_energy_and_motion": "Ba 95%"}, {"frequency_cm-1": 76, "symmetry": "A2", "allowed_in": "infrared", "gruneisen_parameter": 2.4, "slope_cm-1_per_GPa": 1.6, "kinetic_energy_and_motion": "Ba 89%"}, {"frequency_cm-1": 85, "symmetry": "E", "allowed_in": "Raman and infrared", "gruneisen_parameter": 2.3, "slope_cm-1_per_GPa": 1.8, "kinetic_energy_and_motion": "Ba 98%"}, {"frequency_cm-1": 87, "symmetry": "A1", "allowed_in": "Raman", "gruneisen_parameter": 3.4, "slope_cm-1_per_GPa": 2.7, "kinetic_energy_and_motion": "Ba 100%"}, {"frequency_cm-1": 94, "symmetry": "A2", "allowed_in": "infrared", "gruneisen_parameter": 2.2, "slope_cm-1_per_GPa": 1.9, "kinetic_energy_and_motion": "Ni 55%, Ba 32%"}, {"frequency_cm-1": 103, "symmetry": "E", "allowed_in": "Raman and infrared", "gruneisen_parameter": 2.2, "slope_cm-1_per_GPa": 2.1, "kinetic_energy_and_motion": "Ba 87%"}, {"frequency_cm-1": 104, "symmetry": "A2", "allowed_in": "infrared", "gruneisen_parameter": 1.6, "slope_cm-1_per_GPa": 1.6, "kinetic_energy_and_motion": "Ba 66%, Ni 26%"}, {"frequency_cm-1": 111, "symmetry": "A2", "allowed_in": "infrared", "gruneisen_parameter": 2.4, "slope_cm-1_per_GPa": 2.5, "kinetic_energy_and_motion": "Ba 96%"}, {"frequency_cm-1": 115, "symmetry": "E", "allowed_in": "Raman and infrared", "gruneisen_parameter": 1.2, "slope_cm-1_per_GPa": 1.3, "kinetic_energy_and_motion": "Ba 67%, Ni 26%"}, {"frequency_cm-1": 128, "symmetry": "A1", "allowed_in": "Raman", "gruneisen_parameter": 1.7, "slope_cm-1_per_GPa": 2.0, "kinetic_energy_and_motion": "Ba 95%"}, {"frequency_cm-1": 129, "symmetry": "E", "allowed_in": "Raman and infrared", "gruneisen_parameter": 2.2, "slope_cm-1_per_GPa": 2.6, "kinetic_energy_and_motion": "Ba 83%"}, {"frequency_cm-1": 144, "symmetry": "E", "allowed_in": "Raman and infrared", "gruneisen_parameter": 2.1, "slope_cm-1_per_GPa": 2.8, "kinetic_energy_and_motion": "Ba 40%, O 40%, Ni 19%"}, {"frequency_cm-1": 158, "symmetry": "E", "allowed_in": "Raman and infrared", "gruneisen_parameter": 2.1, "slope_cm-1_per_GPa": 3.1, "kinetic_energy_and_motion": "O 48%, Ni 35%, Ba 16%"}, {"frequency_cm-1": 161, "symmetry": "A2", "allowed_in": "infrared", "gruneisen_parameter": 3.0, "slope_cm-1_per_GPa": 4.4, "kinetic_energy_and_motion": "O 90%"}, {"frequency_cm-1": 163, "symmetry": "E", "allowed_in": "Raman and infrared", "gruneisen_parameter": 1.9, "slope_cm-1_per_GPa": 2.8, "kinetic_energy_and_motion": "Ni 55%, Ba 29%, O 15%"}, {"frequency_cm-1": 166, "symmetry": "A2", "allowed_in": "infrared", "gruneisen_parameter": 1.6, "slope_cm-1_per_GPa": 2.4, "kinetic_energy_and_motion": "Ba 46%, Ni 32%, O 22%"}, {"frequency_cm-1": 178, "symmetry": "E", "allowed_in": "Raman and infrared", "gruneisen_parameter": 2.02, "slope_cm-1_per_GPa": 3.3, "kinetic_energy_and_motion": "Ni 46%, O 44%"}, {"frequency_cm-1": 195, "symmetry": "A1", "allowed_in": "Raman", "gruneisen_parameter": 2.07, "slope_cm-1_per_GPa": 3.7, "kinetic_energy_and_motion": "O 92%"}, {"frequency_cm-1": 198, "symmetry": "E", "allowed_in": "Raman and infrared", "gruneisen_parameter": 1.79, "slope_cm-1_per_GPa": 3.3, "kinetic_energy_and_motion": "O 68%, Ni 24%"}, {"frequency_cm-1": 238, "symmetry": "A2", "allowed_in": "infrared", "gruneisen_parameter": 1.99, "slope_cm-1_per_GPa": 4.4, "kinetic_energy_and_motion": "O 97%"}, {"frequency_cm-1": 242, "symmetry": "A1", "allowed_in": "Raman", "gruneisen_parameter": 1.02, "slope_cm-1_per_GPa": 2.3, "kinetic_energy_and_motion": "O 50%, Ni 49%"}, {"frequency_cm-1": 271, "symmetry": "E", "allowed_in": "Raman and infrared", "gruneisen_parameter": 1.21, "slope_cm-1_per_GPa": 3.0, "kinetic_energy_and_motion": "O 84%"}, {"frequency_cm-1": 275, "symmetry": "A2", "allowed_in": "infrared", "gruneisen_parameter": 0.7, "slope_cm-1_per_GPa": 1.8, "kinetic_energy_and_motion": "O 67%, Ni 33%"}, {"frequency_cm-1": 307, "symmetry": "E", "allowed_in": "Raman and infrared", "gruneisen_parameter": 0.66, "slope_cm-1_per_GPa": 1.9, "kinetic_energy_and_motion": "O 60%, Ni 40%"}, {"frequency_cm-1": 319, "symmetry": "A1", "allowed_in": "Raman", "gruneisen_parameter": 1.61, "slope_cm-1_per_GPa": 4.7, "kinetic_energy_and_motion": "O 99%"}, {"frequency_cm-1": 334, "symmetry": "A2", "allowed_in": "infrared", "gruneisen_parameter": 1.46, "slope_cm-1_per_GPa": 4.5, "kinetic_energy_and_motion": "O 100%"}, {"frequency_cm-1": 355, "symmetry": "E", "allowed_in": "Raman and infrared", "gruneisen_parameter": 0.86, "slope_cm-1_per_GPa": 2.8, "kinetic_energy_and_motion": "O 93%"}, {"frequency_cm-1": 384, "symmetry": "E", "allowed_in": "Raman and infrared", "gruneisen_parameter": 0.68, "slope_cm-1_per_GPa": 2.4, "kinetic_energy_and_motion": "O 81%, Ni 19%"}, {"frequency_cm-1": 399, "symmetry": "E", "allowed_in": "Raman and infrared", "gruneisen_parameter": 0.75, "slope_cm-1_per_GPa": 2.8, "kinetic_energy_and_motion": "O 73%, Ni 27%"}, {"frequency_cm-1": 404, "symmetry": "E", "allowed_in": "Raman and infrared", "gruneisen_parameter": 0.9, "slope_cm-1_per_GPa": 3.4, "kinetic_energy_and_motion": "O 85%; stretches Ni–O"}, {"frequency_cm-1": 410, "symmetry": "A1", "allowed_in": "Raman", "gruneisen_parameter": 0.78, "slope_cm-1_per_GPa": 3.0, "kinetic_energy_and_motion": "O 68%, Ni 32%"}, {"frequency_cm-1": 417, "symmetry": "A2", "allowed_in": "infrared", "gruneisen_parameter": 0.49, "slope_cm-1_per_GPa": 1.9, "kinetic_energy_and_motion": "O 70%, Ni 30%"}, {"frequency_cm-1": 422, "symmetry": "E", "allowed_in": "Raman and infrared", "gruneisen_parameter": 0.77, "slope_cm-1_per_GPa": 3.0, "kinetic_energy_and_motion": "O 94%"}, {"frequency_cm-1": 439, "symmetry": "E", "allowed_in": "Raman and infrared", "gruneisen_parameter": 0.76, "slope_cm-1_per_GPa": 3.1, "kinetic_energy_and_motion": "O 91%"}, {"frequency_cm-1": 445, "symmetry": "E", "allowed_in": "Raman and infrared", "gruneisen_parameter": 0.77, "slope_cm-1_per_GPa": 3.2, "kinetic_energy_and_motion": "O 85%"}, {"frequency_cm-1": 470, "symmetry": "A2", "allowed_in": "infrared", "gruneisen_parameter": 0.88, "slope_cm-1_per_GPa": 3.8, "kinetic_energy_and_motion": "O 59%, Ni 41%; stretches Ni–O"}, {"frequency_cm-1": 487, "symmetry": "E", "allowed_in": "Raman and infrared", "gruneisen_parameter": 1.09, "slope_cm-1_per_GPa": 4.9, "kinetic_energy_and_motion": "O 91%; stretches Ni–O"}, {"frequency_cm-1": 487, "symmetry": "A1", "allowed_in": "Raman", "gruneisen_parameter": 0.54, "slope_cm-1_per_GPa": 2.4, "kinetic_energy_and_motion": "O 69%, Ni 31%"}, {"frequency_cm-1": 505, "symmetry": "A1", "allowed_in": "Raman", "gruneisen_parameter": 0.73, "slope_cm-1_per_GPa": 3.4, "kinetic_energy_and_motion": "O 64%, Ni 36%; stretches Ni–O"}, {"frequency_cm-1": 552, "symmetry": "A2", "allowed_in": "infrared", "gruneisen_parameter": 1.03, "slope_cm-1_per_GPa": 5.2, "kinetic_energy_and_motion": "O 69%, Ni 31%; stretches Ni–O"}, {"frequency_cm-1": 555, "symmetry": "E", "allowed_in": "Raman and infrared", "gruneisen_parameter": 0.93, "slope_cm-1_per_GPa": 4.7, "kinetic_energy_and_motion": "O 99%; stretches Ni–O"}, {"frequency_cm-1": 570, "symmetry": "E", "allowed_in": "Raman and infrared", "gruneisen_parameter": 1.04, "slope_cm-1_per_GPa": 5.5, "kinetic_energy_and_motion": "O 88%; stretches Ni–O"}, {"frequency_cm-1": 583, "symmetry": "A2", "allowed_in": "infrared", "gruneisen_parameter": 0.94, "slope_cm-1_per_GPa": 5.1, "kinetic_energy_and_motion": "O 98%; stretches Ni–O"}, {"frequency_cm-1": 597, "symmetry": "A1", "allowed_in": "Raman", "gruneisen_parameter": 0.95, "slope_cm-1_per_GPa": 5.2, "kinetic_energy_and_motion": "O 92%; stretches Ni–O"}, {"frequency_cm-1": 599, "symmetry": "E", "allowed_in": "Raman and infrared", "gruneisen_parameter": 0.99, "slope_cm-1_per_GPa": 5.5, "kinetic_energy_and_motion": "O 73%, Ni 27%; stretches Ni–O"}, {"frequency_cm-1": 609, "symmetry": "E", "allowed_in": "Raman and infrared", "gruneisen_parameter": 0.83, "slope_cm-1_per_GPa": 4.7, "kinetic_energy_and_motion": "O 66%, Ni 34%; stretches Ni–O"}, {"frequency_cm-1": 616, "symmetry": "E", "allowed_in": "Raman and infrared", "gruneisen_parameter": 1.04, "slope_cm-1_per_GPa": 5.9, "kinetic_energy_and_motion": "O 80%, Ni 19%; stretches Ni–O"}, {"frequency_cm-1": 628, "symmetry": "A2", "allowed_in": "infrared", "gruneisen_parameter": 0.93, "slope_cm-1_per_GPa": 5.4, "kinetic_energy_and_motion": "O 84%, Ni 16%; stretches Ni–O"}, {"frequency_cm-1": 638, "symmetry": "A1", "allowed_in": "Raman", "gruneisen_parameter": 0.96, "slope_cm-1_per_GPa": 5.7, "kinetic_energy_and_motion": "O 69%, Ni 31%; stretches Ni–O"}, {"frequency_cm-1": 653, "symmetry": "A1", "allowed_in": "Raman", "gruneisen_parameter": 0.78, "slope_cm-1_per_GPa": 4.7, "kinetic_energy_and_motion": "O 94%; stretches Ni–O"}], "bulk_modulus_GPa": 108, "percent_change_of_axes_for_1_percent_of_volume": {"a": 0.38, "c": 0.24}}, "structure": {"cell": {"a": 9.937, "c": 12.726}, "sites": [["Ba", "9d", 0.6487, 0, 0], ["Ba", "9e", 0.3355, 0, 0.5], ["Ni", "3a", 0, 0, 0], ["Ni", "6c", 0, 0, 0.2099], ["Ni", "6c", 0, 0, 0.4049], ["O", "9e", 0.8564, 0, 0.5], ["O", "18f", 0.0076, 0.1499, 0.6865], ["O", "18f", 0.0141, 0.8596, 0.1239]], "relaxed_in": "r²SCAN+U (U = 2.4 eV on Ni)", "starting_structure": "a calculated one from the Materials Project"}, "ground_state": {"method": "r²SCAN+U", "program": "dft", "energy_above_hull_meV_per_atom": 0, "magnetic_order": "ferromagnetic", "kind_of_order_is_decided_in_this_method": false}, "notes_on_the_results": {"notes": ["A separate calculation of its harmonic spectrum, by frozen waves, found no imaginary mode at its own wavevectors.", "The remaining notes are on the crystal's structure and ground state.", "The magnetic order is undecided, since the lowest states are too close to rank with confidence. The spins lie 7.1 Å or more apart and hardly couple, so they would be paramagnetic at all but the lowest temperatures."]}, "run_times": {"this_property": ["r²SCAN+U relaxation in a fixed cell, 5 runs (26 atoms, 108 k-points, spin-polarised): from 37 s (1 step) to 94 s (5 steps) on 16 vCPUs (AMD EPYC), summing to 5.2 min.", "r²SCAN+U finite-difference Γ-point phonons with their ground state, 3 runs (26 atoms, 80 k-points, spin-polarised): 42 to 51 min each on 16 vCPUs (AMD EPYC), summing to 2.3 h.", "Together these used 39 vCPU-hours."]}}